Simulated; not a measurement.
{"series": "(CH3)3CNH* → (CH3)3CN* + H*, on the clean faces of conductors", "what_changes": "the face", "about": "These values are gathered from the members' own records, and the series may have further members that aren't given here. A pair of members is compared in the methods that have both. The methods disagree on it if two put it in opposite orders, each by more than any stated margin, and it's otherwise too close to tell if one is within that margin. Signs are counted likewise. A percentage is null where the mean size is within the margin. Agreement between methods doesn't show that they're right.", "quantities": [{"quantity": "the reaction's energy, in eV", "methods_and_checks": ["Plane-wave PAW DFT. rev-vdW-DF2 made the structures and vibrations, from starts that learned potentials proposed, and r²SCAN+rVV10, optB88-vdW and RPBE are single points on those structures. optB88-vdW is close kin to rev-vdW-DF2, so their agreement shows little, and RPBE has no dispersion, so it binds large fragments too weakly. A star marks what is adsorbed. Each fragment is alone in its cell on a clean face, where a film that grows is crowded and rough. Energies are electronic, with no zero-point energy unless they say so. Against 9 binding energies of H, O and small molecules on Ru, Rh and Ir, derived from measurements, the mean absolute error was 0.33 eV (29% of the mean size) in rev-vdW-DF2, 0.49 (43%) in r²SCAN+rVV10, 0.33 (29%) in optB88-vdW and 0.29 (25%) in RPBE. In rev-vdW-DF2, all of them were too strong. RPBE's error is mostly that of NH₃ and two alkanes, which it binds too weakly or not at all. In rev-vdW-DF2, 7 differences between them of over 0.2 eV (0.61 on average) were 25% off, and 100% had the right sign. So rev-vdW-DF2 missed our pass mark (0.2 eV and 25%, with differences under 50% off and 85% right in sign). Trends between faces are barely tested. No measured case had a halogen, a precursor or a large ligand, or was on Mo or a compound."], "members": [{"member": "Al₃Ta(110)", "rev-vdW-DF2": 0.34, "r²SCAN+rVV10": 0.4, "optB88-vdW": 0.29, "RPBE": 0.69}, {"member": "Mo(110)", "rev-vdW-DF2": -1.12, "r²SCAN+rVV10": -1.22, "optB88-vdW": -1.13, "RPBE": -1.04}, {"member": "Mo(111)", "rev-vdW-DF2": -0.16, "r²SCAN+rVV10": -0.17, "optB88-vdW": -0.13, "RPBE": 0.14}, {"member": "Mo(321)", "rev-vdW-DF2": -0.57, "r²SCAN+rVV10": -0.65, "optB88-vdW": -0.55, "RPBE": -0.32}, {"member": "Mo₃Si(110)", "rev-vdW-DF2": 0.19, "r²SCAN+rVV10": 0.26, "optB88-vdW": 0.22, "RPBE": 0.43}, {"member": "Mo₅Si₃(110)", "rev-vdW-DF2": -0.33, "r²SCAN+rVV10": -0.34, "optB88-vdW": -0.3, "RPBE": -0.08}, {"member": "TaSi₂(10-12)", "rev-vdW-DF2": 0.06, "r²SCAN+rVV10": 0.09, "optB88-vdW": 0.07, "RPBE": 0.42}, {"member": "W(110)", "rev-vdW-DF2": -1.23, "r²SCAN+rVV10": -1.41, "optB88-vdW": -1.21, "RPBE": -1.15}, {"member": "hexagonal MoSi₂(10-11)", "rev-vdW-DF2": -0.01, "r²SCAN+rVV10": 0.04, "optB88-vdW": -0.04, "RPBE": 0.14}, {"member": "tetragonal MoSi₂(110)", "rev-vdW-DF2": -0.64, "r²SCAN+rVV10": -0.69, "optB88-vdW": -0.67, "RPBE": -0.51}, {"member": "tetragonal MoSi₂(112)", "rev-vdW-DF2": -0.22, "r²SCAN+rVV10": -0.21, "optB88-vdW": -0.23, "RPBE": 0.26}, {"member": "tetragonal WSi₂(112)", "rev-vdW-DF2": -0.16, "r²SCAN+rVV10": -0.17, "optB88-vdW": -0.16, "RPBE": 0.34}, {"member": "β-Mo₂N(001)", "rev-vdW-DF2": -0.33, "r²SCAN+rVV10": -0.17, "optB88-vdW": -0.28, "RPBE": -0.23}, {"member": "ε-TaN(10-11)", "rev-vdW-DF2": -0.91, "r²SCAN+rVV10": -0.96, "optB88-vdW": -0.93, "RPBE": -0.69}], "agreement": {"margin": 0.05, "all methods but RPBE": {"on_each_member's_sign": {"agree": 13, "disagree": 0, "too_close_to_tell": 1}, "on_each_pair's_order": {"agree": 82, "disagree": 0, "too_close_to_tell": 9}}, "all methods": {"on_each_member's_sign": {"agree": 10, "disagree": 3, "too_close_to_tell": 1}, "on_each_pair's_order": {"agree": 78, "disagree": 4, "too_close_to_tell": 9}}, "r²SCAN+rVV10 against rev-vdW-DF2": {"on_each_member's_sign": {"agree": 13, "disagree": 0, "too_close_to_tell": 1}, "on_each_pair's_order": {"agree": 82, "disagree": 0, "too_close_to_tell": 9}, "mean_difference": -0.00786, "mean_absolute_difference_as_percent_of_the_mean_size": 13.9, "mean_absolute_difference_in_changes_between_members_as_percent_of_their_mean_size": 17.2}, "optB88-vdW against rev-vdW-DF2": {"on_each_member's_sign": {"agree": 13, "disagree": 0, "too_close_to_tell": 1}, "on_each_pair's_order": {"agree": 88, "disagree": 0, "too_close_to_tell": 3}, "mean_difference": 0.00286, "mean_absolute_difference_as_percent_of_the_mean_size": 5.4, "mean_absolute_difference_in_changes_between_members_as_percent_of_their_mean_size": 6.1}, "RPBE against rev-vdW-DF2": {"on_each_member's_sign": {"agree": 10, "disagree": 3, "too_close_to_tell": 1}, "on_each_pair's_order": {"agree": 84, "disagree": 3, "too_close_to_tell": 4}, "mean_difference": 0.249, "mean_absolute_difference_as_percent_of_the_mean_size": 55.7, "mean_absolute_difference_in_changes_between_members_as_percent_of_their_mean_size": 28.8}}}, {"quantity": "the barrier, as the rise from the reactants to the highest of them, the top and the products, in eV", "methods_and_checks": ["Plane-wave PAW DFT. rev-vdW-DF2 made the structures and vibrations, from starts that learned potentials proposed, and r²SCAN+rVV10, optB88-vdW and RPBE are single points on those structures. optB88-vdW is close kin to rev-vdW-DF2, so their agreement shows little, and RPBE has no dispersion, so it binds large fragments too weakly. A star marks what is adsorbed. Each fragment is alone in its cell on a clean face, where a film that grows is crowded and rough. Energies are electronic, with no zero-point energy unless they say so. Against 15 barriers of small molecules on Ru, Rh, Ir and NiAl, derived from measurements (three are those of functionals that match molecular beams, one of them RPBE), the mean absolute error was 0.41 eV (46% of the mean size) in rev-vdW-DF2, 0.50 (55%) in r²SCAN+rVV10, 0.35 (39%) in optB88-vdW and 0.16 (18%) in RPBE. On average rev-vdW-DF2 put the 7 from the gas 0.56 eV (77%) too low, the 5 splittings on the surface 0.29 eV (31%) too low and the 3 recombinations 0.28 eV (22%) too high. In rev-vdW-DF2, 29 differences between them of over 0.2 eV (0.87 on average) were 58% off, and 86% had the right sign. So rev-vdW-DF2 missed our pass mark (0.2 eV and 25%, with differences under 50% off and 85% right in sign). RPBE met it. Trends between faces are barely tested. No measured case had a halogen, a precursor or a large ligand, or was on Mo or a silicide."], "members": [{"member": "Al₃Ta(110)", "rev-vdW-DF2": 1.23, "r²SCAN+rVV10": 1.31, "optB88-vdW": 1.25, "RPBE": 1.3}, {"member": "Mo(110)", "rev-vdW-DF2": 0.32, "r²SCAN+rVV10": 0.32, "optB88-vdW": 0.36, "RPBE": 0.35}, {"member": "Mo(111)", "rev-vdW-DF2": 0.95, "r²SCAN+rVV10": 1.06, "optB88-vdW": 1.0, "RPBE": 1.06}, {"member": "Mo(321)", "rev-vdW-DF2": 0.85, "r²SCAN+rVV10": 0.9, "optB88-vdW": 0.93, "RPBE": 1.28}, {"member": "Mo₃Si(110)", "rev-vdW-DF2": 1.19, "r²SCAN+rVV10": 1.26, "optB88-vdW": 1.23, "RPBE": 1.36}, {"member": "Mo₅Si₃(110)", "rev-vdW-DF2": 1.22, "r²SCAN+rVV10": 1.3, "optB88-vdW": 1.24, "RPBE": 1.4}, {"member": "TaSi₂(10-12)", "rev-vdW-DF2": 1.16, "r²SCAN+rVV10": 1.32, "optB88-vdW": 1.19, "RPBE": 1.24}, {"member": "W(110)", "rev-vdW-DF2": 0.29, "r²SCAN+rVV10": 0.25, "optB88-vdW": 0.34, "RPBE": 0.31}, {"member": "hexagonal MoSi₂(10-11)", "rev-vdW-DF2": 1.06, "r²SCAN+rVV10": 1.14, "optB88-vdW": 1.13, "RPBE": 0.93}, {"member": "tetragonal MoSi₂(110)", "rev-vdW-DF2": 0.66, "r²SCAN+rVV10": 0.69, "optB88-vdW": 0.71, "RPBE": 0.83}, {"member": "tetragonal MoSi₂(112)", "rev-vdW-DF2": 1.44, "r²SCAN+rVV10": 1.5, "optB88-vdW": 1.5, "RPBE": 1.88}, {"member": "tetragonal WSi₂(112)", "rev-vdW-DF2": 1.48, "r²SCAN+rVV10": 1.5, "optB88-vdW": 1.54, "RPBE": 1.93}, {"member": "β-Mo₂N(001)", "rev-vdW-DF2": 0.98, "r²SCAN+rVV10": 1.11, "optB88-vdW": 1.05, "RPBE": 1.02}, {"member": "ε-TaN(10-11)", "rev-vdW-DF2": 0.75, "r²SCAN+rVV10": 0.77, "optB88-vdW": 0.8, "RPBE": 0.89}], "agreement": {"margin": 0.05, "all methods but RPBE": {"on_each_member's_sign": {"agree": 14, "disagree": 0}, "on_each_pair's_order": {"agree": 81, "disagree": 0, "too_close_to_tell": 10}}, "all methods": {"on_each_member's_sign": {"agree": 14, "disagree": 0}, "on_each_pair's_order": {"agree": 74, "disagree": 6, "too_close_to_tell": 11}}, "r²SCAN+rVV10 against rev-vdW-DF2": {"on_each_member's_sign": {"agree": 14, "disagree": 0}, "on_each_pair's_order": {"agree": 81, "disagree": 0, "too_close_to_tell": 10}, "mean_difference": 0.0607, "mean_absolute_difference_as_percent_of_the_mean_size": 6.8, "mean_absolute_difference_in_changes_between_members_as_percent_of_their_mean_size": 14.5}, "optB88-vdW against rev-vdW-DF2": {"on_each_member's_sign": {"agree": 14, "disagree": 0}, "on_each_pair's_order": {"agree": 83, "disagree": 0, "too_close_to_tell": 8}, "mean_difference": 0.0493, "mean_absolute_difference_as_percent_of_the_mean_size": 5.1, "mean_absolute_difference_in_changes_between_members_as_percent_of_their_mean_size": 5.0}, "RPBE against rev-vdW-DF2": {"on_each_member's_sign": {"agree": 14, "disagree": 0}, "on_each_pair's_order": {"agree": 76, "disagree": 5, "too_close_to_tell": 10}, "mean_difference": 0.157, "mean_absolute_difference_as_percent_of_the_mean_size": 18.1, "mean_absolute_difference_in_changes_between_members_as_percent_of_their_mean_size": 45.4}}}]}